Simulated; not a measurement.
{"formula": "CsAgPaSe4", "space_group": "P2_1/m", "property": "orbital make-up of the electronic states", "method": {"name": "r²SCAN+rVV10, with Löwdin's projections of the states", "program": "our DFT code", "known_error": "In our tests on 61 crystals, our DFT code and VASP agreed within 0.05 eV on a centre and 1 point on a share nine times in ten, but another choice of orbitals often changes a share by 10 to 60% of itself, and typically moves a centre by 0.1 eV, or by 0.3 for an early metal's d and 0.7 for a metal's p."}, "notes": ["Our DFT code projects the states on free atoms' orbitals, made orthogonal by Löwdin's method, and our own script averages over energy, so counts and shares are approximate.", "A shell's centre is the mean energy of the middle 80% of its filled states, over all its element's atoms, and its marks are the means around their 10% and 90% points. Its count includes its share of the bonds, so a formally empty shell has one too.", "Energies are from the Fermi level, and states are counted down to −12 eV, or −17 for Cs 5p, Pa 6d and Se 4p. A shell may have gaps between its marks, so its centre is a mean and needn't be a level. Weight in a distant band can pull a mark far out, and the centre too.", "In reality the 5f states of Pa are much changed by spin–orbit coupling and by correlation, which are left out, so their figures are only a rough guide.", "Densities of states are of both spins, and are converged to about 5%, except beside narrow peaks and in dips. Those at the Fermi level are averaged over about 0.1 eV, so beside a steep edge they take in its tail.", "The empty d shell of Cs isn't projected on, though those of Ca, Sr and Ba are. So the other atoms' figures take in part of that weight, and can read up to about a fifth higher than they would beside one of those three.", "The rest of the states lies in shells that aren't named, such as most elements' outer s, or in no orbital, as between the atoms. Most metals' empty p shells aren't projected on, so their neighbours' counts and shares take in part of that weight.", "The d shell of Pa is wide enough to take in part of the neighbours' states, so its weight in the filled states and at the Fermi level can be too high.", "These states are calculated without spin–orbit coupling, which would split Cs 5p and Se 4p.", "The remaining notes are on the crystal's structure and ground state.", "Few compounds of Pa have been made, so a missing competing phase is likelier than usual."], "values": {"filled_shells": {"Cs 5p": {"electrons_per_atom": 6.0, "centre_eV": -8.96, "lower_mark_eV": -9.2, "upper_mark_eV": -8.6}, "Ag 4d": {"electrons_per_atom": 9.7, "centre_eV": -4.72, "lower_mark_eV": -5.5, "upper_mark_eV": -2.6}, "Pa 6d": {"electrons_per_atom": 2.8, "centre_eV": null, "lower_mark_eV": null, "upper_mark_eV": -1.8}, "Pa 5f": {"electrons_per_atom": 1.7, "centre_eV": -1.86, "lower_mark_eV": -3.6, "upper_mark_eV": -0.7}, "Se 4p": {"electrons_per_atom": 4.4, "centre_eV": -2.96, "lower_mark_eV": -5.4, "upper_mark_eV": -1.3}}, "states_at_the_fermi_level_per_eV_per_atom": 0.12, "mean_states_per_eV_per_atom_in_ranges_from_the_fermi_level": {"−1.5 to 0 eV": 0.38, "−0.3 to 0 eV": 0.1, "0 to 0.3 eV": 0.25, "0 to 1.5 eV": 1.35}, "shares_at_the_fermi_level_percent": {"Pa 5f": 52, "Se 4p": 37, "Pa 6d": 4, "Ag 4d": 3, "the rest": 4}, "states_at_the_fermi_level_per_eV_per_atom_of_its_element": {"Ag 4d": 0.022, "Pa 6d": 0.035, "Pa 5f": 0.44, "Se 4p": 0.077}}, "structure": {"cell": {"a": 7.277, "b": 5.8, "c": 9.942, "beta": 109.46}, "sites": [["Cs", "2e", 0.217, 0.25, 0.0466], ["Ag", "2e", 0.7412, 0.25, 0.6907], ["Pa", "2e", 0.2707, 0.25, 0.5571], ["Se", "2e", 0.5135, 0.25, 0.8323], ["Se", "2e", 0.5571, 0.25, 0.4145], ["Se", "4f", 0.0292, 0.5152, 0.6852]], "relaxed_in": "r²SCAN+rVV10", "starting_structure": "a calculated one from the Alexandria database"}, "ground_state": {"method": "r²SCAN+rVV10", "program": "our DFT code", "energy_above_hull_meV_per_atom": 52, "magnetic_order": "none"}, "notes_on_the_results": {"notes": ["Part of Pa 6d lies far down, among the s bands, which pull its lower mark down to −13.1 eV, and can pull its centre too, which comes out at −4.81 eV, so neither is given as a value.", "Within 1.5 eV of the Fermi level the density of states, per eV and atom and averaged over about 0.1 eV, is highest (3.17) at +0.60 eV. It stays above half of that from +0.43 to +1.18 eV. Within 1.5 eV of the Fermi level it is lowest (0.095) at −0.25 eV."]}, "run_times": {"this_property": ["Our DFT code, r²SCAN+rVV10 single point with density of states (14 atoms, 120 k-points, 840-point k-mesh for the density of states): 2.2 min on 16 vCPUs (Intel Xeon)."]}}